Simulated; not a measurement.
{"formula": "Y3P2S", "space_group": "P-3m1", "property": "orbital make-up of the electronic states", "method": {"name": "r²SCAN, with Löwdin's projections of the states", "program": "our DFT code", "known_error": "In our tests on 61 crystals, our DFT code and VASP agreed within 0.05 eV on a centre and 1 point on a share nine times in ten, but another choice of orbitals often changes a share by 10 to 60% of itself, and typically moves a centre by 0.1 eV, or by 0.3 for an early metal's d and 0.7 for a metal's p."}, "notes": ["Our DFT code projects the states on free atoms' orbitals, made orthogonal by Löwdin's method, and our own script averages over energy, so counts and shares are approximate.", "A shell's centre is the mean energy of the middle 80% of its filled states, over all its element's atoms, and its marks are the means around their 10% and 90% points. Its count includes its share of the bonds, so a formally empty shell has one too.", "Energies are from the Fermi level, and states are counted down to −17 eV. A shell may have gaps between its marks, so its centre is a mean and needn't be a level. Weight in a distant band can pull a mark far out, and the centre too.", "Densities of states are of both spins, and are converged to about 5%, except beside narrow peaks and in dips. Those at the Fermi level are averaged over about 0.1 eV, so beside a steep edge they take in its tail.", "The rest of the states lies in shells that aren't named, such as most elements' outer s, or in no orbital, as between the atoms. Most metals' empty p shells aren't projected on, so their neighbours' counts and shares take in part of that weight.", "The d shell of Y is wide enough to take in part of the neighbours' states, so its weight in the filled states and at the Fermi level can be too high."], "values": {"filled_shells": {"Y 4d": {"electrons_per_atom": 2.0, "centre_eV": null, "lower_mark_eV": null, "upper_mark_eV": -1.0}, "P 3p": {"electrons_per_atom": 4.0, "centre_eV": -3.18, "lower_mark_eV": -4.4, "upper_mark_eV": -2.3}, "S 3p": {"electrons_per_atom": 4.7, "centre_eV": -5.12, "lower_mark_eV": -6.0, "upper_mark_eV": -3.8}}, "states_at_the_fermi_level_per_eV_per_atom": 0.22, "mean_states_per_eV_per_atom_in_ranges_from_the_fermi_level": {"−1.5 to 0 eV": 0.11, "−0.3 to 0 eV": 0.19, "0 to 0.3 eV": 0.27, "0 to 1.5 eV": 0.43}, "shares_at_the_fermi_level_percent": {"Y 4d": 81, "P 3p": 10, "S 3p": 4, "the rest": 6}, "states_at_the_fermi_level_per_eV_per_atom_of_its_element": {"Y 4d": 0.36, "P 3p": 0.064, "S 3p": 0.047}}, "structure": {"cell": {"a": 3.986, "c": 9.759}, "sites": [["Y", "1a", 0, 0, 0], ["Y", "2d", "1/3", "2/3", 0.3256], ["P", "2d", "1/3", "2/3", 0.8307], ["S", "1b", 0, 0, 0.5]], "relaxed_in": "r²SCAN", "starting_structure": "a calculated one from the Open Quantum Materials Database"}, "ground_state": {"method": "r²SCAN", "program": "our DFT code", "energy_above_hull_meV_per_atom": 11, "magnetic_order": "none"}, "notes_on_the_results": {"notes": ["Part of Y 4d lies far down, among the s bands, which pull its lower mark down to −9.9 eV, and can pull its centre too, which comes out at −3.90 eV, so neither is given as a value.", "Within 1.5 eV of the Fermi level the density of states, per eV and atom and averaged over about 0.1 eV, is highest (0.66) at the upper end of that range. Within 1.5 eV of the Fermi level it is lowest (0.008) at −1.45 eV.", "The remaining notes are on the crystal's structure and ground state.", "The crystal lies 11 meV per atom above another structure of this formula, one from OQMD in space group Immm."]}, "run_times": {"this_property": ["Our DFT code, r²SCAN single point with density of states (6 atoms, 400 k-points, 2,527-point k-mesh for the density of states): 6 s on 16 vCPUs (AMD EPYC)."]}}